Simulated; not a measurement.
{"formula": "K2TlUCl8", "space_group": "P2/m", "property": "refractive index and optical absorption", "method": {"name": "r²SCAN+U by independent particles, moved to HSE06's gap, without excitons, local fields, phonons or spin–orbit coupling", "program": "dft", "known_error": "We have no test on magnets, and in our tests on 54 other crystals with direct gaps over 1.2 eV, it missed the refractive index measured below the gap by 3% on average."}, "notes": ["Spin–orbit coupling, which is left out, splits a partly filled f shell, and may change the gap and this spectrum markedly.", "The onsets share the error of HSE06's gap. We have no test on such magnets, and in our tests on four magnetic dioxides of actinides HSE06 missed the measured gap by 0.3 eV on average.", "Coordinates of k are in the reciprocal axes of the conventional cell.", "The remaining notes are on the crystal's structure and ground state.", "The ground state's moments on uranium are the spins alone, without the orbital moments that spin–orbit coupling brings. The real moments on uranium, and their order, may be quite different, or they may vanish.", "In our tests on UO₂, CeO₂ and CeF₃, the gap in r²SCAN+U was about 1 to 3 eV too narrow (against the measured gaps in Chen and Kaltsoyannis, J. Phys. Chem. C 126, 11426, 2022; Lukens et al., Chemical Science, 2023; and Itoh et al., Journal of Luminescence, 2009).", "With spin–orbit coupling a gap in r²SCAN+U is usually too narrow, so it needn't be nearer the real one than the gap without.", "r²SCAN+U can choose the wrong magnetic order, or give one to a crystal that really has none."], "caution": "The crystal's structure or ground state is in some doubt; see the notes after the results.", "structure": {"cell": {"a": 6.052, "b": 9.515, "c": 7.506, "beta": 91.02}, "sites": [["K", "2i", 0, 0.2331, 0], ["Tl", "1g", 0.5, 0, 0.5], ["U", "1h", 0.5, 0.5, 0.5], ["Cl", "2m", 0.1209, 0, 0.2427], ["Cl", "2n", 0.2598, 0.5, 0.2144], ["Cl", "4o", 0.2644, 0.3094, 0.6337]], "relaxed_in": "r²SCAN+U (U = 1 eV on uranium)", "starting_structure": "a calculated one from the Alexandria database"}, "values": {"refractive_index_at_long_wavelengths": 1.76, "electronic_permittivity": 3.08, "refractive_index_at_589_nm": 1.78, "refractive_index_at_589_nm_by_polarisation": {"nearly perpendicular to the ab plane": 1.76, "along b": 1.79, "at 9° from a": 1.79}, "birefringence_at_long_wavelengths": 0.106, "birefringence_at_589_nm": 0.03, "abbe_number": null, "onset_of_direct_absorption_at_1_per_μm_eV": 1.38, "onset_above_band_gap_eV": 0.11, "onset_of_direct_absorption_at_10_per_μm_eV": 2.41, "direct_absorption_at_589_nm_per_μm": 2.8, "efficiency_of_an_ideal_solar_cell_0.5_μm_thick_by_direct_absorption_percent": 24.2}, "ground_state": {"method": "r²SCAN+U", "program": "dft", "energy_above_hull_meV_per_atom": 91, "magnetic_order": "ferromagnetic", "kind_of_order_is_decided_in_this_method": false}, "notes_on_the_results": {"notes": ["Every transition is moved up by 0.87 eV, which makes the least direct gap 1.29 eV, as in HSE06. The band gap in HSE06 is 1.26 eV, and without phonons nothing is absorbed between the two.", "The transition across r²SCAN+U's least direct gap, at the zone-boundary point k = (0.5, 0.5, 0), is forbidden or nearly so: its Kane energy 2|p|²/m is under 0.01 eV. No transition at that point up to 3.0 eV higher has a mean Kane energy of 1 eV.", "Some polarisation reaches 1 per μm at 1.36 eV, and each has done so by 2.12 eV. But they don't all reach it at once until 2.35 eV.", "Up to 8 eV, the mean ε₂, smoothed by 0.1 eV, has 8 peaks, of which the lowest in energy and the most prominent are 0.40 at 1.6 eV, 0.93 at 2.4 eV, 1.7 at 4.3 eV and 3.1 at 6.0 eV.", "Light of 589 nm lies above the direct gap, so the index there is the real part of a complex one, which we haven't tested and which can change fast with the wavelength. The mean index doesn't rise from 656 nm to 486, where it is 1.76 and 1.53, so it has no Abbe number.", "Sunlight (AM1.5G) offers 37.0 mA/cm² above the band gap of 1.26 eV, of which a film 500 nm thick on a mirror, with no reflection at its front, absorbs 27.4. With only the radiative loss of a perfect absorber with that gap, a film's efficiency would be 24.2%. That is as uncertain as the absorption near the edge.", "The shift exceeds the gap that it corrects, so the strength of the absorption near the edge is uncertain. Where that absorption is strong, the index is uncertain too, even at long wavelengths. In a magnet one shift for all transitions is crude, and those within an ion's own shell, which colour many such crystals, are missing. With Tl and uranium, spin–orbit coupling could lower the edge by anything from almost nothing to about 1.2 eV, and no value from this spectrum is corrected for that. If p, d or f levels of Tl and uranium form a band edge, spin–orbit coupling mixes them, which can brighten a weak or forbidden transition, though not one that parity forbids, and can shrink the spread between polarisations. r²SCAN+U misplaces the f levels of uranium, so the transitions from or to them are unreliable.", "The remaining notes are on the crystal's structure and ground state.", "The crystal's relaxation moved far from the starting structure.", "The magnetic order is undecided, since the lowest states are too close to rank with confidence."]}, "run_times": {"this_property": ["HSE06 single point with band energies (12 atoms, 24 k-points, bands at 5 k-points, spin-polarised): 7.1 min on 16 vCPUs (Intel Xeon).", "HSE06 single point with band energies (12 atoms, 24 k-points, bands at 5 k-points, spin-polarised): 78 s on 32 vCPUs (AMD EPYC).", "PBEsol+U single point, 2 runs (12 atoms, 8 k-points, spin-polarised): 19 to 24 s each on 4 vCPUs (Intel Xeon).", "PBEsol+U search for the lowest filling of the orbitals (12 atoms, 8 k-points, spin-polarised, light settings): 4.0 min on 4 vCPUs (Intel Xeon).", "HSE06 single point with band energies, with its SCF unconverged (12 atoms, 24 k-points, bands at 5 k-points, spin-polarised): 18 s on 32 vCPUs (AMD EPYC).", "r²SCAN+U single point with independent-particle optics, 2 runs (12 atoms, 90 k-points, spin-polarised): 45 s (1 k-point for the optics, 29 empty bands) and 11 min (86 empty bands, k·p interpolation between the k-points) on 16 vCPUs (Intel Xeon).", "Together these used 6.2 vCPU-hours."]}}